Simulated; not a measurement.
{"material": "ScNiGa₂ on β-Ga₂O₃(001)", "family": "contacts to zinc oxide and gallium oxide", "design": {"semiconductor": "beta-Ga2O3", "face": "(001)", "contact": "ScNiGa2"}, "name": "ScNiGa₂ on β-Ga₂O₃(001)", "semiconductor": "beta-Ga2O3", "semiconductor_face": "(001)", "contact": "ScNiGa2", "contact_structure": "relaxed from COD 1522446", "contact_space_group": "Cmcm", "spin": "none, so any magnetic order is left out", "terminating_element": null, "segregated_element": null, "method": "Periodic cells of alternating semiconductor and contact, each with two interfaces and its own orientation of the contact, which takes the strain. The learned potential PET-MAD chose each cell's endings and arrangement. The DFT code then relaxed all but the semiconductor's middle in r²SCAN (PAW, 480 eV). A barrier joins r²SCAN's Fermi level to the bulk's HSE06 band edges through the electrostatic potential in that middle. It and the interface energy are means of the cell's two interfaces. The interface energy is against the bulk semiconductor and the strained contact, whose strain energy is the learned potential's, at the chemical potentials given, which are in the middle of any range that is left free, and against the pure element for any added atoms. That with no reservoir has each cell at the potentials that favour it least, of those that the two crystals allow. A relaxation has settled once its forces are under 0.12 eV/Å and the next step promises under 0.03 eV, or once they are under 0.35 eV/Å and two steps have gained under 0.03 eV.", "check_against_measurements": {"summary": "This method failed its comparison with measurements on such contacts. Against published electron barriers of 28 contacts on ZnO and β-Ga₂O₃, it was 0.57 eV off (root mean square), and 0.28 eV too low on average. The difference between two contacts was 0.75 eV off, which is worse than the 0.25 eV of predicting none, as it makes barriers vary with the metal far more than measured ones do. Compounds and interface energies are unchecked. That comparison came before the search was made to favour stoichiometric faces, and a rerun of most of its cases was still worse than predicting none. The calculated gaps of ZnO and β-Ga₂O₃ are only 2.50 and 4.19 eV, against a measured 3.35 (as quoted in Allen's thesis, University of Canterbury, 2008) and 4.88 (as quoted by Mock et al., Physical Review B 96, 245205, 2017), so hole barriers are probably too low. So these values are this method's, and aren't known to be a real contact's.", "properties": {}}, "notes": ["every interface is clean and at 0 K; the search lets the outer 3 to 4 Å of each crystal mix, which for a reactive metal can take up most or all of the contact, as that may be only 11 Å thick", "the search is short and can miss the lowest arrangement, and the barriers have no image lowering or band bending", "the k-mesh is shifted to leave out the zone's centre, so states at a band's very edge aren't sampled; a negative barrier means that the Fermi level lies in the band, and its size is rough", "in choosing the cells, any more or less O than a stoichiometric face has was priced at whichever end of the semiconductor's range of chemical potentials favours it least"], "caution": "Some of these results are doubtful; see the notes after them.", "electron_barrier_eV": -0.08, "hole_barrier_eV": 4.27, "hse06_band_gap_eV": 4.19, "interface_energy_J_per_m2": -0.23, "interface_energy_with_no_reservoir_J_per_m2": 1.33, "values_are": "means over the cells", "cells_without_a_result": 0, "barrier_standard_error_eV": 0.19, "barrier_standard_error_is": "from the 0.27 eV by which such a contact's cells usually scatter", "chemical_potentials_against_the_elements_eV": {"Ga": -0.46, "O": -3.17, "Sc": -0.93, "Ni": -0.93}, "cells": [{"contact_face": "(001)", "contact_strains_percent": [3.1, -5.3], "area_angstrom2": 74.5, "formula": "Ga104Ni20O100Sc27", "electron_barrier_eV": 0.03, "hole_barrier_eV": 4.16, "interface_energy_J_per_m2": -0.36, "k_mesh": [4, 4, 1], "largest_force_eV_per_angstrom": 0.089, "relaxation_settled": true, "thickest_mixed_layer_angstrom": 3.6, "contact_atoms": 87, "contact_atoms_over_3.6_angstrom_from_the_semiconductors": 57, "structure_from_the_learned_potential": {"lattice_angstrom": [[4.557, 6.128, 0.0], [-7.596, 6.128, 0.0], [-0.294, 2.552, 42.49]], "species": ["Sc", "Sc", "Ni", "Ni", "Sc", "Sc", "Ni", "Ni", "Ga", "Ga", "Ga", "Ga", "Ga", "Ga", "Ga", "Ga", "Ni", "Sc", "Ni", "Sc", "Sc", "Sc", "Sc", "O", "O", "O", "O", "O", "O", "O", "O", "Ga", "Ga", "Ga", "Ga", "O", "O", "O", "O", "Ga", "Ga", "Ga", "Ga", "O", "O", "O", "O", "O", "O", "O", "O", "Ga", "Ga", "Ga", "Ga", "O", "O", "O", "O", "Ga", "Ga", "Ga", "Ga", "O", "O", "O", "O", "O", "O", "O", "O", "Ga", "Ga", "Ga", "Ga", "O", "O", "O", "O", "Ga", "Ga", "Ga", "Ga", "O", "O", "O", "O", "O", "O", "O", "O", "Ga", "Ga", "Ga", "Ga", "O", "O", "O", "O", "Ga", "Ga", "Ga", "Ga", "O", "O", "O", "O", "O", "O", "O", "O", "Ga", "Ga", "Ga", "Ga", "O", "O", "O", "O", "Ga", "Ga", "Ga", "Ga", "O", "O", "O", "O", "O", "O", "O", "O", "Ga", "Ga", "Ga", "Ga", "O", "O", "O", "O", "Ga", "Ga", "Ga", "Ga", "O", "O", "O", "O", "O", "O", "O", "O", "Ga", "Ga", "Ga", "Ga", "O", "O", "O", "O", "Ga", "Ga", "Ga", "Ga", "O", "O", "O", "O", "O", "O", "O", "O", "Ga", "Ga", "Ga", "Sc", "O", "O", "O", "Ga", "Ga", "Sc", "O", "Ga", "O", "O", "O", "O", "Sc", "Sc", "Sc", "Ni", "Sc", "Ga", "Ga", "Ga", "Ni", "Ga", "Ga", "Ga", "Ga", "Ga", "Ga", "Ga", "Sc", "Ni", "Ni", "Sc", "Sc", "Ni", "Ni", "Sc", "Ga", "Ga", "Ga", "Ga", "Ga", "Ga", "Ga", "Ga", "Sc", "Sc", "Sc", "Sc", "Ni", "Ni", "Ni", "Ni", "Ga", "Ga", "Ga", "Ga", "Ga", "Ga", "Ga", "Ga", "Sc", "Sc", "Sc", "Sc", "Ni", "Ni", "Ni", "Ni", "Ga", "Ga", "Ga", "Ga", "Ga", "Ga", "Ga", "Ga"], "cartesian_positions_angstrom": [[-3.031, 10.552, -16.617], [-0.311, 5.992, -16.7], [2.402, 6.189, -16.625], [0.23, 3.02, -16.629], [-2.646, 2.822, -16.587], [-5.294, 7.514, -16.533], [-2.549, 7.619, -16.405], [-4.816, 4.732, -16.25], [1.9, 4.32, -15.257], [-2.666, 5.422, -15.077], [-0.674, 1.181, -15.091], [-0.703, 8.586, -15.041], [-0.67, 3.945, -14.715], [-6.363, 5.681, -14.432], [-3.428, 8.802, -14.408], [1.345, 6.8, -14.441], [-4.355, 6.746, -14.314], [1.269, 2.428, -13.355], [-1.686, 9.771, -13.209], [-3.066, 3.175, -13.157], [3.143, 5.177, -12.448], [-1.156, 5.765, -12.279], [-4.528, 5.951, -11.995], [1.732, 3.776, -11.93], [-4.539, 3.91, -11.916], [-1.624, 3.859, -11.868], [-2.936, 10.266, -11.782], [-2.764, 6.28, -11.053], [3.06, 6.23, -10.779], [-0.01, 6.191, -10.758], [-5.9, 6.375, -10.656], [-2.96, 9.493, -10.141], [1.584, 3.315, -10.142], [-1.495, 3.297, -10.11], [0.028, 9.467, -10.115], [0.047, 2.318, -9.994], [1.524, 8.422, -9.994], [-1.472, 8.462, -9.924], [-4.461, 8.474, -9.895], [1.53, 6.524, -9.609], [0.017, 0.414, -9.605], [-1.496, 6.574, -9.506], [-4.623, 6.691, -9.226], [1.536, 4.67, -8.883], [-1.539, 4.673, -8.864], [-4.496, 4.72, -8.872], [-2.972, 10.839, -8.85], [3.05, 6.74, -8.182], [0.004, 6.726, -8.155], [-3.014, 6.765, -8.161], [-6.107, 6.772, -8.045], [3.043, 4.87, -7.436], [-0.002, 4.857, -7.419], [-3.024, 4.804, -7.412], [-1.532, 10.972, -7.378], [-0.019, 2.943, -7.188], [-4.55, 9.064, -7.182], [-3.035, 2.897, -7.196], [-1.502, 9.054, -7.174], [-1.515, 1.914, -6.822], [0.008, 8.047, -6.808], [-3.026, 8.102, -6.788], [1.504, 2.015, -6.756], [-3.051, 11.323, -6.274], [-4.545, 5.192, -6.29], [1.522, 5.189, -6.291], [-1.524, 5.208, -6.285], [-0.0, 7.602, -5.051], [-1.517, 1.479, -5.058], [-3.039, 7.604, -5.051], [-6.077, 7.609, -5.036], [-3.038, 10.878, -4.484], [-4.557, 4.751, -4.484], [1.519, 4.751, -4.484], [-1.519, 4.751, -4.484], [0.0, 3.757, -4.196], [-4.557, 9.885, -4.196], [-3.038, 3.757, -4.196], [-1.519, 9.885, -4.196], [0.0, 1.848, -3.866], [-4.557, 7.976, -3.866], [1.519, 7.976, -3.866], [-1.519, 7.976, -3.866], [-3.038, 12.213, -3.178], [-4.557, 6.085, -3.178], [1.519, 6.085, -3.178], [-1.519, 6.085, -3.178], [0.0, 8.141, -2.462], [-1.519, 2.013, -2.462], [-3.038, 8.141, -2.462], [-6.076, 8.141, -2.462], [0.0, 6.251, -1.775], [3.038, 6.251, -1.775], [-3.038, 6.251, -1.775], [-6.076, 6.251, -1.775], [0.0, 4.341, -1.445], [3.038, 4.341, -1.445], [-3.038, 4.341, -1.445], [-1.519, 10.469, -1.445], [0.0, 9.476, -1.156], [-1.519, 3.348, -1.156], [-3.038, 9.476, -1.156], [1.519, 3.348, -1.156], [0.0, 0.476, -0.616], [-4.557, 6.604, -0.616], [1.519, 6.604, -0.616], [-1.519, 6.604, -0.616], [0.0, 9.008, 0.616], [-1.519, 2.88, 0.616], [-3.038, 9.008, 0.616], [1.519, 2.88, 0.616], [0.0, 0.008, 1.156], [-4.557, 6.136, 1.156], [1.519, 6.136, 1.156], [-1.519, 6.136, 1.156], [0.0, 5.143, 1.445], [3.038, 5.143, 1.445], [-3.038, 5.143, 1.445], [-6.076, 5.143, 1.445], [0.0, 3.233, 1.775], [-4.557, 9.361, 1.775], [-3.038, 3.233, 1.775], [-1.519, 9.361, 1.775], [0.0, 1.343, 2.462], [-4.557, 7.471, 2.462], [1.519, 7.471, 2.462], [-1.519, 7.471, 2.462], [0.0, 9.527, 3.178], [-1.519, 3.399, 3.178], [-3.038, 9.527, 3.178], [1.519, 3.399, 3.178], [0.0, 7.636, 3.866], [-1.519, 1.509, 3.866], [-3.038, 7.636, 3.866], [-6.076, 7.636, 3.866], [0.0, 5.727, 4.196], [3.038, 5.727, 4.196], [-3.038, 5.727, 4.196], [-6.076, 5.727, 4.196], [-4.557, 4.734, 4.484], [-1.519, 4.734, 4.484], [-3.038, 10.861, 4.484], [1.519, 4.734, 4.484], [-0.003, 1.866, 5.06], [-4.564, 8.014, 5.039], [1.527, 7.979, 5.061], [-1.514, 8.008, 5.022], [-4.558, 4.275, 6.265], [-1.485, 4.319, 6.312], [-3.076, 10.466, 6.272], [1.521, 4.395, 6.331], [-1.529, 7.467, 6.739], [1.531, 7.483, 6.799], [-4.559, 7.522, 6.784], [0.018, 1.385, 6.804], [-3.048, 6.533, 7.091], [-6.066, 6.554, 7.196], [-0.006, 6.593, 7.253], [3.057, 6.605, 7.334], [-1.543, 10.788, 7.361], [-3.023, 4.658, 7.4], [3.047, 4.662, 7.489], [0.016, 4.684, 7.52], [-1.572, 8.865, 7.981], [-4.573, 8.848, 8.093], [-3.022, 2.726, 8.112], [0.085, 2.697, 8.147], [-4.451, 4.755, 8.789], [-3.004, 10.846, 8.835], [-1.418, 4.789, 8.968], [1.506, 4.812, 8.996], [-0.12, 9.006, 9.161], [1.573, 2.899, 9.444], [-3.003, 8.928, 9.468], [-1.488, 2.802, 9.554], [-2.826, 7.098, 9.803], [0.199, 7.39, 10.074], [-5.809, 6.874, 10.22], [-4.16, 5.815, 10.358], [-1.32, 6.111, 10.429], [-2.825, 11.821, 10.564], [3.08, 6.839, 10.618], [1.413, 5.876, 10.634], [-4.506, 9.28, 10.641], [-1.385, 9.42, 10.635], [0.18, 2.772, 10.852], [-2.725, 3.126, 11.434], [-5.18, 7.913, 11.938], [-0.092, 8.533, 11.99], [-1.066, 2.119, 12.288], [-0.102, 5.708, 12.538], [-2.809, 5.0, 12.679], [1.802, 4.348, 13.066], [-2.809, 9.996, 13.091], [-6.924, 6.303, 13.505], [-5.188, 4.699, 13.924], [-3.271, 7.8, 13.982], [1.398, 6.864, 14.117], [-0.763, 3.966, 14.278], [-1.166, 6.542, 14.724], [1.322, 2.29, 14.7], [-3.442, 3.34, 14.805], [3.387, 5.24, 14.919], [-1.627, 9.416, 15.915], [-6.72, 6.113, 15.949], [-4.366, 9.128, 15.976], [-4.031, 6.179, 16.008], [-1.298, 1.757, 16.089], [0.45, 7.63, 16.228], [-1.842, 4.624, 16.255], [0.956, 4.854, 16.301], [-6.113, 8.051, 17.337], [-3.836, 11.098, 17.414], [-1.294, 6.601, 17.432], [-3.528, 3.466, 17.453], [-0.694, 3.619, 18.134], [1.628, 6.755, 18.146], [-3.353, 8.26, 18.008], [-5.689, 5.202, 18.035], [-2.916, 5.423, 19.369], [-0.644, 8.487, 19.395], [2.042, 3.872, 19.42], [-0.228, 0.827, 19.412], [-5.064, 7.16, 19.363], [-2.79, 10.215, 19.404], [-0.11, 5.619, 19.38], [-2.393, 2.559, 19.442], [-0.682, 3.675, 20.719], [1.57, 6.719, 20.736], [-3.369, 8.255, 20.687], [-5.652, 5.21, 20.693], [-6.147, 8.063, 21.385], [-3.882, 11.137, 21.395], [-1.234, 6.546, 21.343], [-3.531, 3.501, 21.348], [-3.973, 6.311, 22.655], [-1.709, 9.401, 22.68], [0.976, 4.777, 22.703], [-1.296, 1.733, 22.67], [-1.81, 4.596, 22.647], [0.434, 7.673, 22.675], [-4.457, 9.158, 22.715], [-6.733, 6.12, 22.72], [-6.109, 8.04, 24.047], [-3.855, 11.106, 24.019], [-1.252, 6.53, 23.964], [-3.523, 3.532, 23.914], [-0.705, 3.648, 24.645], [1.594, 6.735, 24.614], [-3.386, 8.214, 24.737], [-5.691, 5.276, 24.791]]}, "structure_relaxed_in_r2scan": {"lattice_angstrom": [[4.557, 6.128, 0.0], [-7.596, 6.128, 0.0], [-0.237, 2.591, 42.431]], "species": ["Sc", "Sc", "Ni", "Ni", "Sc", "Sc", "Ni", "Ni", "Ga", "Ga", "Ga", "Ga", "Ga", "Ga", "Ga", "Ga", "Ni", "Sc", "Ni", "Sc", "Sc", "Sc", "Sc", "O", "O", "O", "O", "O", "O", "O", "O", "Ga", "Ga", "Ga", "Ga", "O", "O", "O", "O", "Ga", "Ga", "Ga", "Ga", "O", "O", "O", "O", "O", "O", "O", "O", "Ga", "Ga", "Ga", "Ga", "O", "O", "O", "O", "Ga", "Ga", "Ga", "Ga", "O", "O", "O", "O", "O", "O", "O", "O", "Ga", "Ga", "Ga", "Ga", "O", "O", "O", "O", "Ga", "Ga", "Ga", "Ga", "O", "O", "O", "O", "O", "O", "O", "O", "Ga", "Ga", "Ga", "Ga", "O", "O", "O", "O", "Ga", "Ga", "Ga", "Ga", "O", "O", "O", "O", "O", "O", "O", "O", "Ga", "Ga", "Ga", "Ga", "O", "O", "O", "O", "Ga", "Ga", "Ga", "Ga", "O", "O", "O", "O", "O", "O", "O", "O", "Ga", "Ga", "Ga", "Ga", "O", "O", "O", "O", "Ga", "Ga", "Ga", "Ga", "O", "O", "O", "O", "O", "O", "O", "O", "Ga", "Ga", "Ga", "Ga", "O", "O", "O", "O", "Ga", "Ga", "Ga", "Ga", "O", "O", "O", "O", "O", "O", "O", "O", "Ga", "Ga", "Ga", "Sc", "O", "O", "O", "Ga", "Ga", "Sc", "O", "Ga", "O", "O", "O", "O", "Sc", "Sc", "Sc", "Ni", "Sc", "Ga", "Ga", "Ga", "Ni", "Ga", "Ga", "Ga", "Ga", "Ga", "Ga", "Ga", "Sc", "Ni", "Ni", "Sc", "Sc", "Ni", "Ni", "Sc", "Ga", "Ga", "Ga", "Ga", "Ga", "Ga", "Ga", "Ga", "Sc", "Sc", "Sc", "Sc", "Ni", "Ni", "Ni", "Ni", "Ga", "Ga", "Ga", "Ga", "Ga", "Ga", "Ga", "Ga", "Sc", "Sc", "Sc", "Sc", "Ni", "Ni", "Ni", "Ni", "Ga", "Ga", "Ga", "Ga", "Ga", "Ga", "Ga", "Ga"], "cartesian_positions_angstrom": [[-3.098, 10.465, -16.497], [-0.343, 5.928, -16.652], [2.373, 6.134, -16.601], [0.237, 2.936, -16.677], [-2.694, 2.792, -16.582], [-5.317, 7.465, -16.525], [-2.555, 7.551, -16.396], [-4.861, 4.724, -16.15], [1.781, 4.332, -15.196], [-2.642, 5.432, -15.01], [-0.735, 1.16, -15.037], [-0.703, 8.578, -15.034], [-0.723, 3.75, -14.755], [-6.434, 5.691, -14.41], [-3.296, 8.586, -14.307], [1.332, 6.859, -14.441], [-4.406, 6.658, -14.295], [1.349, 2.38, -13.409], [-1.68, 9.788, -13.17], [-3.056, 3.303, -13.164], [3.212, 5.228, -12.521], [-0.199, 5.204, -12.448], [-4.502, 5.935, -11.986], [1.49, 3.958, -11.921], [-4.574, 3.898, -11.879], [-1.652, 3.954, -11.798], [-3.001, 10.206, -11.781], [-3.124, 6.306, -10.614], [3.042, 6.206, -10.765], [-0.03, 6.175, -10.712], [-5.963, 6.388, -10.691], [-3.008, 9.486, -10.124], [1.511, 3.366, -10.133], [-1.551, 3.324, -10.088], [-0.021, 9.46, -10.097], [-0.005, 2.347, -9.955], [1.49, 8.436, -9.943], [-1.521, 8.455, -9.881], [-4.553, 8.552, -9.86], [1.516, 6.545, -9.604], [0.023, 0.424, -9.646], [-1.543, 6.549, -9.576], [-4.554, 6.678, -9.331], [1.512, 4.695, -8.835], [-1.548, 4.676, -8.807], [-4.567, 4.672, -8.795], [-3.001, 10.847, -8.828], [3.04, 6.754, -8.155], [-0.018, 6.742, -8.129], [-3.048, 6.76, -8.045], [-6.066, 6.777, -8.068], [3.045, 4.894, -7.437], [-0.008, 4.883, -7.422], [-3.041, 4.849, -7.401], [-1.522, 10.998, -7.411], [-0.011, 2.96, -7.123], [-4.553, 9.104, -7.098], [-3.04, 2.93, -7.117], [-1.516, 9.083, -7.089], [-1.517, 1.936, -6.824], [-0.004, 8.066, -6.817], [-3.036, 8.112, -6.774], [1.515, 1.997, -6.786], [-3.041, 11.352, -6.255], [-4.558, 5.211, -6.249], [1.519, 5.219, -6.263], [-1.521, 5.213, -6.251], [-0.001, 7.624, -5.029], [-1.516, 1.5, -5.034], [-3.041, 7.625, -5.012], [-6.076, 7.635, -5.022], [-3.038, 10.878, -4.484], [-4.557, 4.751, -4.484], [1.519, 4.751, -4.484], [-1.519, 4.751, -4.484], [0.0, 3.757, -4.196], [-4.557, 9.885, -4.196], [-3.038, 3.757, -4.196], [-1.519, 9.885, -4.196], [0.0, 1.848, -3.866], [-4.557, 7.976, -3.866], [1.519, 7.976, -3.866], [-1.519, 7.976, -3.866], [-3.038, 12.213, -3.178], [-4.557, 6.085, -3.178], [1.519, 6.085, -3.178], [-1.519, 6.085, -3.178], [0.0, 8.141, -2.462], [-1.519, 2.013, -2.462], [-3.038, 8.141, -2.462], [-6.076, 8.141, -2.462], [0.0, 6.251, -1.775], [3.038, 6.251, -1.775], [-3.038, 6.251, -1.775], [-6.076, 6.251, -1.775], [0.0, 4.341, -1.445], [3.038, 4.341, -1.445], [-3.038, 4.341, -1.445], [-1.519, 10.469, -1.445], [0.0, 9.476, -1.156], [-1.519, 3.348, -1.156], [-3.038, 9.476, -1.156], [1.519, 3.348, -1.156], [0.0, 0.476, -0.616], [-4.557, 6.604, -0.616], [1.519, 6.604, -0.616], [-1.519, 6.604, -0.616], [0.0, 9.008, 0.616], [-1.519, 2.88, 0.616], [-3.038, 9.008, 0.616], [1.519, 2.88, 0.616], [0.0, 0.008, 1.156], [-4.557, 6.136, 1.156], [1.519, 6.136, 1.156], [-1.519, 6.136, 1.156], [0.0, 5.143, 1.445], [3.038, 5.143, 1.445], [-3.038, 5.143, 1.445], [-6.076, 5.143, 1.445], [0.0, 3.233, 1.775], [-4.557, 9.361, 1.775], [-3.038, 3.233, 1.775], [-1.519, 9.361, 1.775], [0.0, 1.343, 2.462], [-4.557, 7.471, 2.462], [1.519, 7.471, 2.462], [-1.519, 7.471, 2.462], [0.0, 9.527, 3.178], [-1.519, 3.399, 3.178], [-3.038, 9.527, 3.178], [1.519, 3.399, 3.178], [0.0, 7.636, 3.866], [-1.519, 1.509, 3.866], [-3.038, 7.636, 3.866], [-6.076, 7.636, 3.866], [0.0, 5.727, 4.196], [3.038, 5.727, 4.196], [-3.038, 5.727, 4.196], [-6.076, 5.727, 4.196], [-4.557, 4.734, 4.484], [-1.519, 4.734, 4.484], [-3.038, 10.861, 4.484], [1.519, 4.734, 4.484], [-0.002, 1.852, 5.031], [-4.562, 7.998, 5.015], [1.524, 7.967, 5.036], [-1.515, 7.991, 5.001], [-4.55, 4.269, 6.244], [-1.485, 4.287, 6.278], [-3.074, 10.448, 6.251], [1.522, 4.363, 6.298], [-1.529, 7.469, 6.746], [1.522, 7.493, 6.804], [-4.555, 7.519, 6.785], [0.012, 1.391, 6.802], [-3.047, 6.516, 7.019], [-6.068, 6.544, 7.122], [-0.006, 6.562, 7.178], [3.051, 6.586, 7.248], [-1.543, 10.783, 7.368], [-3.0, 4.643, 7.422], [3.039, 4.653, 7.502], [0.018, 4.652, 7.522], [-1.553, 8.868, 7.957], [-4.574, 8.843, 8.071], [-3.037, 2.713, 8.104], [0.073, 2.69, 8.124], [-4.471, 4.763, 8.754], [-3.006, 10.869, 8.801], [-1.455, 4.788, 8.891], [1.504, 4.798, 8.937], [-0.131, 9.019, 9.188], [1.562, 2.871, 9.442], [-3.004, 8.952, 9.478], [-1.51, 2.791, 9.616], [-2.825, 7.118, 9.731], [0.159, 7.405, 10.086], [-5.821, 6.926, 10.158], [-4.166, 5.854, 10.319], [-1.342, 6.116, 10.411], [-2.794, 11.817, 10.593], [3.084, 6.822, 10.558], [1.409, 5.887, 10.656], [-4.507, 9.306, 10.616], [-1.421, 9.474, 10.604], [0.16, 2.778, 10.806], [-2.735, 3.147, 11.387], [-5.18, 7.948, 11.941], [-0.148, 8.578, 12.053], [-1.068, 2.118, 12.324], [-0.132, 5.714, 12.514], [-2.809, 4.985, 12.63], [1.671, 4.262, 13.13], [-2.761, 9.944, 13.21], [-6.926, 6.281, 13.436], [-5.155, 4.738, 13.896], [-3.292, 7.731, 13.974], [1.379, 6.905, 14.078], [-0.799, 3.963, 14.28], [-1.161, 6.535, 14.71], [1.349, 2.205, 14.709], [-3.424, 3.366, 14.81], [3.373, 5.23, 14.822], [-1.595, 9.385, 15.914], [-6.709, 6.068, 15.902], [-4.338, 9.115, 15.928], [-4.02, 6.156, 16.024], [-1.304, 1.736, 16.044], [0.474, 7.625, 16.212], [-1.818, 4.62, 16.278], [0.966, 4.853, 16.262], [-6.111, 8.041, 17.323], [-3.81, 11.083, 17.371], [-1.283, 6.616, 17.403], [-3.514, 3.458, 17.45], [-0.663, 3.58, 18.113], [1.66, 6.74, 18.121], [-3.353, 8.255, 18.002], [-5.686, 5.174, 18.018], [-2.903, 5.423, 19.327], [-0.639, 8.482, 19.365], [2.059, 3.87, 19.391], [-0.214, 0.815, 19.404], [-5.062, 7.148, 19.332], [-2.793, 10.212, 19.382], [-0.11, 5.618, 19.326], [-2.391, 2.553, 19.435], [-0.65, 3.657, 20.685], [1.58, 6.689, 20.707], [-3.352, 8.247, 20.673], [-5.635, 5.182, 20.667], [-6.119, 8.059, 21.36], [-3.865, 11.115, 21.379], [-1.21, 6.524, 21.312], [-3.516, 3.496, 21.329], [-3.944, 6.294, 22.614], [-1.681, 9.382, 22.668], [1.001, 4.756, 22.705], [-1.264, 1.707, 22.635], [-1.759, 4.55, 22.613], [0.482, 7.642, 22.649], [-4.425, 9.13, 22.711], [-6.694, 6.093, 22.68], [-6.1, 8.002, 24.033], [-3.82, 11.101, 23.987], [-1.236, 6.517, 23.914], [-3.503, 3.523, 23.883], [-0.674, 3.595, 24.606], [1.648, 6.725, 24.581], [-3.359, 8.187, 24.726], [-5.666, 5.275, 24.755]]}}, {"contact_face": "(001)", "contact_strains_percent": [1.8, -4.1], "area_angstrom2": 55.9, "formula": "Ga78Ni16O75Sc21", "electron_barrier_eV": -0.18, "hole_barrier_eV": 4.37, "interface_energy_J_per_m2": -0.1, "rough_electron_barriers_at_the_semiconductors_upper_and_lower_faces_from_the_field_in_its_middle_eV": [-0.24, -0.13], "k_mesh": [4, 4, 1], "largest_force_eV_per_angstrom": 0.085, "relaxation_settled": true, "thickest_mixed_layer_angstrom": 1.3, "contact_atoms": 67, "contact_atoms_over_3.6_angstrom_from_the_semiconductors": 46, "structure_from_the_learned_potential": {"lattice_angstrom": [[4.557, 6.128, 0.0], [-4.557, 6.128, 0.0], [0.722, -3.227, 42.555]], "species": ["Ni", "Sc", "Sc", "Ni", "Sc", "Ni", "Ga", "Ga", "Ga", "Ga", "Ga", "Ni", "Ga", "Ni", "Sc", "Sc", "Sc", "Sc", "Sc", "O", "O", "O", "O", "O", "O", "Ga", "O", "Ga", "O", "O", "Ga", "Ga", "Ga", "Ga", "O", "O", "O", "O", "O", "O", "Ga", "Ga", "Ga", "O", "O", "O", "Ga", "Ga", "Ga", "O", "O", "O", "O", "O", "O", "Ga", "Ga", "Ga", "O", "O", "O", "Ga", "Ga", "Ga", "O", "O", "O", "O", "O", "O", "Ga", "Ga", "Ga", "O", "O", "O", "Ga", "Ga", "Ga", "O", "O", "O", "O", "O", "O", "Ga", "Ga", "Ga", "O", "O", "O", "Ga", "Ga", "Ga", "O", "O", "O", "O", "O", "O", "Ga", "Ga", "Ga", "O", "O", "O", "Ga", "Ga", "Ga", "O", "O", "O", "O", "O", "O", "Ga", "Ga", "Ga", "O", "O", "O", "Ga", "Ga", "Ga", "O", "O", "O", "O", "O", "O", "Ga", "Ga", "Ga", "O", "Ga", "O", "O", "O", "O", "Ga", "Sc", "O", "Sc", "Sc", "Sc", "Ga", "Ni", "Ni", "Ga", "Ga", "Ga", "Ga", "Ga", "Ga", "Sc", "Sc", "Sc", "Ni", "Ni", "Ni", "Ga", "Ga", "Ga", "Ga", "Ga", "Ga", "Sc", "Sc", "Sc", "Ni", "Ni", "Ni", "Ga", "Ga", "Ga", "Ga", "Ga", "Ga", "Sc", "Sc", "Sc", "Ni", "Ni", "Ni", "Ga", "Ga", "Ga", "Ga", "Ga", "Ga"], "cartesian_positions_angstrom": [[2.206, 4.57, -16.921], [0.252, 10.784, -16.762], [0.272, 6.666, -16.746], [2.199, 8.617, -16.672], [0.255, 2.428, -16.676], [-2.334, 6.63, -16.583], [2.951, 6.428, -15.464], [-1.683, 8.935, -15.393], [-1.737, 4.483, -15.334], [0.958, 4.532, -14.915], [0.794, 8.974, -14.694], [-3.956, 6.437, -14.593], [-1.512, 6.75, -14.179], [1.133, 6.74, -13.937], [-1.253, 2.248, -13.594], [2.992, 5.252, -12.553], [-3.064, 5.093, -12.48], [0.012, 5.005, -12.408], [-0.085, 7.993, -12.126], [-1.519, 3.704, -11.943], [1.59, 4.005, -11.779], [-0.068, 10.07, -11.743], [3.059, 6.275, -10.804], [-0.032, 6.284, -10.812], [-3.021, 6.098, -10.732], [-1.536, 3.223, -10.12], [-1.451, 8.389, -10.108], [1.558, 3.276, -10.11], [1.421, 8.415, -10.112], [0.03, 2.292, -9.969], [-0.02, 9.558, -9.908], [0.012, 0.422, -9.612], [1.544, 6.502, -9.568], [-1.542, 6.479, -9.529], [-1.504, 4.601, -8.885], [1.542, 4.651, -8.87], [-0.018, 10.894, -8.748], [3.008, 6.771, -8.184], [-0.001, 6.712, -8.187], [-3.0, 6.743, -8.161], [0.006, 4.821, -7.433], [3.028, 4.89, -7.371], [-3.037, 4.876, -7.364], [-1.503, 9.06, -7.258], [1.498, 9.059, -7.257], [0.008, 2.913, -7.201], [-0.002, 8.046, -6.826], [3.027, 8.086, -6.823], [-3.021, 8.078, -6.816], [-1.505, 5.186, -6.292], [-0.004, 11.371, -6.259], [1.506, 5.202, -6.285], [3.03, 7.624, -5.071], [-0.002, 7.614, -5.071], [-3.03, 7.617, -5.066], [-1.519, 4.751, -4.484], [0.0, 10.878, -4.484], [1.519, 4.751, -4.484], [-1.519, 9.885, -4.196], [0.0, 3.757, -4.196], [1.519, 9.885, -4.196], [-1.519, 7.976, -3.866], [0.0, 1.848, -3.866], [1.519, 7.976, -3.866], [-1.519, 6.085, -3.178], [0.0, 12.213, -3.178], [1.519, 6.085, -3.178], [3.038, 8.141, -2.462], [0.0, 8.141, -2.462], [-3.038, 8.141, -2.462], [3.038, 6.251, -1.775], [0.0, 6.251, -1.775], [-3.038, 6.251, -1.775], [3.038, 4.341, -1.445], [0.0, 4.341, -1.445], [-3.038, 4.341, -1.445], [-1.519, 3.348, -1.156], [0.0, 9.476, -1.156], [1.519, 3.348, -1.156], [-1.519, 6.604, -0.616], [0.0, 0.476, -0.616], [1.519, 6.604, -0.616], [-1.519, 2.88, 0.616], [0.0, 9.008, 0.616], [1.519, 2.88, 0.616], [-1.519, 6.136, 1.156], [0.0, 0.008, 1.156], [1.519, 6.136, 1.156], [3.038, 5.143, 1.445], [0.0, 5.143, 1.445], [-3.038, 5.143, 1.445], [-1.519, 9.361, 1.775], [0.0, 3.233, 1.775], [1.519, 9.361, 1.775], [-1.519, 7.471, 2.462], [0.0, 1.343, 2.462], [1.519, 7.471, 2.462], [-1.519, 3.399, 3.178], [0.0, 9.527, 3.178], [1.519, 3.399, 3.178], [3.038, 7.636, 3.866], [0.0, 7.636, 3.866], [-3.038, 7.636, 3.866], [3.038, 5.727, 4.196], [0.0, 5.727, 4.196], [-3.038, 5.727, 4.196], [-1.519, 4.734, 4.484], [0.0, 10.861, 4.484], [1.519, 4.734, 4.484], [-1.522, 7.959, 5.053], [0.008, 1.872, 5.047], [1.509, 8.004, 5.067], [-1.524, 4.45, 6.362], [0.031, 10.524, 6.326], [1.507, 4.358, 6.282], [0.006, 1.325, 6.754], [-1.536, 7.399, 6.757], [1.495, 7.52, 6.806], [3.024, 6.62, 7.234], [-0.002, 6.601, 7.366], [-3.06, 6.587, 7.388], [3.031, 4.707, 7.399], [0.035, 4.711, 7.468], [-3.038, 4.686, 7.57], [-1.545, 8.806, 7.967], [-0.012, 2.737, 8.011], [1.485, 8.854, 8.145], [1.615, 4.81, 8.837], [-0.188, 10.914, 8.963], [-1.628, 4.624, 9.105], [1.486, 2.944, 9.211], [-0.115, 9.043, 9.25], [-1.432, 2.748, 9.347], [2.989, 7.255, 10.218], [2.978, 5.102, 10.41], [-1.721, 9.212, 10.447], [0.232, 2.95, 10.624], [0.552, 8.523, 10.852], [-2.645, 6.699, 10.954], [-1.84, 5.0, 11.066], [0.1, 1.074, 11.539], [-0.038, 6.061, 11.579], [-1.208, 7.809, 11.8], [1.687, 7.266, 11.827], [0.597, 4.27, 12.299], [0.625, 10.473, 12.723], [3.103, 5.338, 12.794], [-1.752, 3.52, 12.947], [3.475, 7.552, 14.044], [-1.348, 9.468, 14.164], [-1.248, 5.462, 14.246], [-3.012, 7.506, 14.604], [1.5, 5.552, 14.715], [1.418, 9.323, 14.87], [-0.446, 11.56, 16.0], [-0.441, 3.402, 16.049], [-0.477, 7.462, 16.17], [2.19, 7.445, 16.16], [-2.453, 5.43, 16.234], [2.112, 3.386, 16.216], [-3.099, 7.477, 17.342], [1.514, 9.501, 17.418], [1.526, 5.432, 17.372], [3.586, 7.471, 18.081], [-0.961, 9.54, 18.092], [-0.951, 5.408, 18.092], [0.972, 7.463, 19.355], [0.983, 3.386, 19.322], [-3.578, 5.437, 19.328], [-1.621, 7.469, 19.316], [-1.609, 3.39, 19.372], [2.943, 5.432, 19.37], [3.567, 7.474, 20.645], [-0.978, 9.506, 20.641], [-0.98, 5.438, 20.643], [-3.042, 7.472, 21.274], [1.507, 9.511, 21.311], [1.505, 5.435, 21.311], [-0.454, 7.466, 22.609], [-0.433, 3.377, 22.575], [-0.442, 11.568, 22.577], [2.143, 7.476, 22.623], [2.148, 3.39, 22.572], [-2.406, 5.429, 22.58], [-3.11, 7.458, 23.824], [1.56, 9.54, 23.892], [1.526, 5.436, 23.884], [3.586, 7.47, 24.603], [-0.968, 9.547, 24.51], [-0.973, 5.384, 24.55]]}, "structure_relaxed_in_r2scan": {"lattice_angstrom": [[4.557, 6.128, 0.0], [-4.557, 6.128, 0.0], [0.698, -3.292, 42.539]], "species": ["Ni", "Sc", "Sc", "Ni", "Sc", "Ni", "Ga", "Ga", "Ga", "Ga", "Ga", "Ni", "Ga", "Ni", "Sc", "Sc", "Sc", "Sc", "Sc", "O", "O", "O", "O", "O", "O", "Ga", "O", "Ga", "O", "O", "Ga", "Ga", "Ga", "Ga", "O", "O", "O", "O", "O", "O", "Ga", "Ga", "Ga", "O", "O", "O", "Ga", "Ga", "Ga", "O", "O", "O", "O", "O", "O", "Ga", "Ga", "Ga", "O", "O", "O", "Ga", "Ga", "Ga", "O", "O", "O", "O", "O", "O", "Ga", "Ga", "Ga", "O", "O", "O", "Ga", "Ga", "Ga", "O", "O", "O", "O", "O", "O", "Ga", "Ga", "Ga", "O", "O", "O", "Ga", "Ga", "Ga", "O", "O", "O", "O", "O", "O", "Ga", "Ga", "Ga", "O", "O", "O", "Ga", "Ga", "Ga", "O", "O", "O", "O", "O", "O", "Ga", "Ga", "Ga", "O", "O", "O", "Ga", "Ga", "Ga", "O", "O", "O", "O", "O", "O", "Ga", "Ga", "Ga", "O", "Ga", "O", "O", "O", "O", "Ga", "Sc", "O", "Sc", "Sc", "Sc", "Ga", "Ni", "Ni", "Ga", "Ga", "Ga", "Ga", "Ga", "Ga", "Sc", "Sc", "Sc", "Ni", "Ni", "Ni", "Ga", "Ga", "Ga", "Ga", "Ga", "Ga", "Sc", "Sc", "Sc", "Ni", "Ni", "Ni", "Ga", "Ga", "Ga", "Ga", "Ga", "Ga", "Sc", "Sc", "Sc", "Ni", "Ni", "Ni", "Ga", "Ga", "Ga", "Ga", "Ga", "Ga"], "cartesian_positions_angstrom": [[2.233, 4.626, -16.933], [0.255, 10.834, -16.713], [0.277, 6.712, -16.754], [2.199, 8.686, -16.655], [0.252, 2.54, -16.762], [-2.359, 6.677, -16.552], [2.994, 6.51, -15.505], [-1.744, 8.951, -15.34], [-1.719, 4.502, -15.282], [0.99, 4.576, -14.939], [0.757, 8.948, -14.72], [-3.916, 6.572, -14.586], [-1.419, 6.755, -14.195], [1.187, 6.747, -13.934], [-1.244, 2.274, -13.595], [2.986, 5.277, -12.587], [-3.067, 5.12, -12.541], [-0.007, 5.01, -12.45], [-0.09, 7.992, -12.15], [-1.514, 3.695, -11.928], [1.582, 4.034, -11.764], [-0.062, 10.077, -11.74], [3.054, 6.234, -10.746], [-0.036, 6.275, -10.793], [-3.019, 6.077, -10.707], [-1.538, 3.225, -10.131], [-1.459, 8.401, -10.061], [1.549, 3.283, -10.126], [1.423, 8.421, -10.055], [0.026, 2.294, -9.913], [-0.022, 9.573, -9.941], [0.017, 0.411, -9.633], [1.538, 6.496, -9.586], [-1.543, 6.481, -9.548], [-1.506, 4.596, -8.858], [1.526, 4.642, -8.836], [-0.012, 10.872, -8.724], [2.998, 6.756, -8.141], [-0.008, 6.705, -8.162], [-2.996, 6.734, -8.133], [0.003, 4.822, -7.444], [3.025, 4.894, -7.382], [-3.036, 4.874, -7.378], [-1.506, 9.065, -7.179], [1.5, 9.062, -7.174], [0.004, 2.918, -7.125], [-0.004, 8.039, -6.829], [3.027, 8.074, -6.819], [-3.025, 8.069, -6.817], [-1.507, 5.189, -6.272], [-0.003, 11.37, -6.242], [1.504, 5.202, -6.264], [3.032, 7.632, -5.039], [-0.001, 7.626, -5.044], [-3.031, 7.627, -5.038], [-1.519, 4.751, -4.484], [0.0, 10.878, -4.484], [1.519, 4.751, -4.484], [-1.519, 9.885, -4.196], [0.0, 3.757, -4.196], [1.519, 9.885, -4.196], [-1.519, 7.976, -3.866], [0.0, 1.848, -3.866], [1.519, 7.976, -3.866], [-1.519, 6.085, -3.178], [0.0, 12.213, -3.178], [1.519, 6.085, -3.178], [3.038, 8.141, -2.462], [0.0, 8.141, -2.462], [-3.038, 8.141, -2.462], [3.038, 6.251, -1.775], [0.0, 6.251, -1.775], [-3.038, 6.251, -1.775], [3.038, 4.341, -1.445], [0.0, 4.341, -1.445], [-3.038, 4.341, -1.445], [-1.519, 3.348, -1.156], [0.0, 9.476, -1.156], [1.519, 3.348, -1.156], [-1.519, 6.604, -0.616], [0.0, 0.476, -0.616], [1.519, 6.604, -0.616], [-1.519, 2.88, 0.616], [0.0, 9.008, 0.616], [1.519, 2.88, 0.616], [-1.519, 6.136, 1.156], [0.0, 0.008, 1.156], [1.519, 6.136, 1.156], [3.038, 5.143, 1.445], [0.0, 5.143, 1.445], [-3.038, 5.143, 1.445], [-1.519, 9.361, 1.775], [0.0, 3.233, 1.775], [1.519, 9.361, 1.775], [-1.519, 7.471, 2.462], [0.0, 1.343, 2.462], [1.519, 7.471, 2.462], [-1.519, 3.399, 3.178], [0.0, 9.527, 3.178], [1.519, 3.399, 3.178], [3.038, 7.636, 3.866], [0.0, 7.636, 3.866], [-3.038, 7.636, 3.866], [3.038, 5.727, 4.196], [0.0, 5.727, 4.196], [-3.038, 5.727, 4.196], [-1.519, 4.734, 4.484], [0.0, 10.861, 4.484], [1.519, 4.734, 4.484], [-1.522, 7.966, 5.02], [0.009, 1.858, 5.022], [1.513, 7.999, 5.037], [-1.506, 4.37, 6.298], [0.025, 10.475, 6.296], [1.502, 4.315, 6.26], [0.009, 1.365, 6.771], [-1.527, 7.414, 6.747], [1.516, 7.558, 6.813], [3.03, 6.602, 7.132], [0.02, 6.587, 7.234], [-3.055, 6.548, 7.252], [3.026, 4.706, 7.387], [0.017, 4.702, 7.503], [-3.001, 4.66, 7.523], [-1.534, 8.77, 7.99], [0.016, 2.706, 8.058], [1.499, 8.874, 8.145], [1.627, 4.811, 8.793], [-0.169, 10.913, 8.922], [-1.508, 4.703, 8.913], [1.518, 2.962, 9.237], [-0.094, 9.051, 9.246], [-1.392, 2.864, 9.491], [3.047, 7.288, 10.21], [3.057, 5.119, 10.443], [-1.69, 9.272, 10.475], [0.293, 2.963, 10.655], [0.534, 8.416, 10.796], [-2.626, 6.724, 10.87], [-1.838, 5.03, 11.086], [0.135, 1.106, 11.596], [-0.045, 6.012, 11.569], [-1.205, 7.8, 11.82], [1.694, 7.219, 11.781], [0.611, 4.246, 12.346], [0.653, 10.604, 12.869], [3.117, 5.367, 12.811], [-1.786, 3.486, 12.895], [3.432, 7.552, 14.034], [-1.423, 9.496, 14.133], [-1.281, 5.417, 14.224], [-3.024, 7.49, 14.496], [1.469, 5.575, 14.701], [1.373, 9.247, 14.815], [-0.467, 11.587, 16.013], [-0.448, 3.371, 16.045], [-0.524, 7.457, 16.132], [2.162, 7.443, 16.147], [-2.481, 5.416, 16.209], [2.095, 3.382, 16.195], [-3.141, 7.474, 17.331], [1.482, 9.502, 17.389], [1.503, 5.427, 17.37], [3.555, 7.47, 18.076], [-0.984, 9.538, 18.068], [-0.966, 5.399, 18.063], [0.953, 7.461, 19.347], [0.955, 3.391, 19.314], [-3.609, 5.429, 19.309], [-1.654, 7.459, 19.28], [-1.658, 3.395, 19.35], [2.896, 5.423, 19.367], [3.565, 7.476, 20.633], [-0.982, 9.49, 20.625], [-1.007, 5.443, 20.633], [-3.045, 7.47, 21.246], [1.491, 9.505, 21.295], [1.471, 5.434, 21.302], [-0.475, 7.454, 22.626], [-0.429, 3.383, 22.549], [-0.462, 11.57, 22.564], [2.143, 7.476, 22.606], [2.16, 3.388, 22.557], [-2.416, 5.421, 22.587], [-3.139, 7.464, 23.803], [1.562, 9.517, 23.887], [1.513, 5.451, 23.88], [3.557, 7.493, 24.589], [-0.966, 9.546, 24.481], [-0.97, 5.356, 24.554]]}}], "notes_on_the_results": {"notes": ["in cells 1 and 2 one or more of the contact's atoms have at least four O neighbours, as in their oxide, which the mixed layer's thickness can miss; the barrier is that of this reacted interface", "at electron barriers under 0.31 eV the Fermi level is inside r²SCAN's own conduction band, whose electrons may hold the barrier up", "in 1 of its 2 cells the two crystals have mixed, so the interface isn't abrupt: the barrier there is that of the mixed layer found, and not of the contact's own crystal and face, and the interface energy includes the heat of that reaction, as far as this thin cell and short search let it go", "the search could add or remove atoms at the chemical potentials given, as if from a reservoir, and the interface energy includes what that gained; had the two crystals been their only source, with pure elements left over, the same cells would give 1.33 J/m², or less if those elements reacted in turn", "the valence edge is the highest level on the k-mesh, without spin–orbit coupling, so the gap and the hole barrier may be a little over this method's converged values"]}, "run_times": ["structure search with the learned potential PET-MAD, 2 runs (190 to 251 atoms): 1,299 to 1,718 s each on 16 vCPUs (AMD EPYC).", "r²SCAN relaxation, 2 runs (190 to 251 atoms): 277 to 860 s each on 16 vCPUs (AMD EPYC, Intel Xeon).", "r²SCAN single point (251 atoms): 1,717 s on 60 vCPUs (Intel Xeon).", "r²SCAN single point (190 atoms): 288 s on 16 vCPUs (Intel Xeon)."]}